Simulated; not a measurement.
{"property": "adsorption energy", "adsorbate": "Htfac", "adsorbate_name": "trifluoroacetylacetone (enol)", "adsorbate_formula": "C5H5F3O2", "surface": "Ru(0001), with a quarter layer of O in hcp hollows (2×2)", "series": ["Adsorption of the β-diketones on Ru(0001), with a quarter layer of O in hcp hollows (2×2), changing the end groups", "Adsorption of Htfac on the metals, nitrides and oxides that meet in selective deposition, changing the surface", "Adsorption of Htfac on Ru(0001), changing how the surface is ended"], "definition": "The energy of the slab with one adsorbate, less those of the relaxed clean slab and the free adsorbate, so that a negative one means binding. It has no zero-point, thermal or spin–orbit term.", "method": "Plane-wave PAW DFT, with a dipole correction and Gaussian smearing of 0.2 eV, extrapolated to none. r²SCAN+rVV10 relaxed the slabs at a cutoff of 570 eV with a shifted 2×2 mesh, and their energies are single points with a shifted 3×3 mesh. rev-vdW-DF2 and vdW-DF2 each relaxed the lowest structure and its references again, with no search of its own (so a looser form may be lower in it) and with the slab scaled to its own lattice, at 510 eV (570 for vdW-DF2). The free adsorbate is in a box, at Γ with 0.01 eV of smearing, relaxed from a conformer that the learned potential OrbMol chose. The DFT code's cutoffs are the middle of a smooth edge, and its single points have its search for lower electronic states. The slab's runs have no spin.", "slab": "The slab was cut from the bulk crystal, with 4 atomic layers. The lowest 2 are held at the bulk's places. Its cell has 64 Ru and 4 O, and one adsorbate on one side, which is 0.99 per nm².", "search": "The learned potential PET-MAD with D3 and another learned potential proposed poses from 240 starts and 48 further moves. DFT took a few steps in 10 trials, and went on to relax 3. The search was for the whole molecule, and didn't look for its reactions, whose products may lie much lower. Starts were put in contact, so a barrier may lie between the gas and a structure here.", "known_errors": "This sort of face wasn't checked against measurements. On others r²SCAN+rVV10 mostly bound small adsorbates too strongly, with mean errors of 23% for atoms, radicals and CO on bare metals, 31% for other molecules there and 41% on bare conducting compounds. Against the RPA on its own structures, on Cu, Ru, Mo and TiN, r²SCAN+rVV10 bound molecules more strongly by 0.42 eV on average (44%, in 38 cases), and atoms and radicals by 0.45 eV (12%, in 17). rev-vdW-DF2 did so by 21% and 13%. In 70 random cases, two searches that were at least as thorough as this one differed by over 0.05 eV in five (by up to 1.2 eV, or about 50%), and in a sixth only one of them found a minimum with the molecule whole. So a lower structure is missed in a few per cent or more. In 25 cases, 1.3 to 2 times the area moved the energy by 0.02 eV on average (1%), and 0.19 at most. On ten metallic faces two more held layers moved CO's and O's energies by 0.06 eV on average (2%), and by 0.13 at most.", "notes": ["Relaxed again without the slab, the molecule ended 0.06 eV below its first form in r²SCAN+rVV10, and the energies count from that lower one, which needn't be the lower in the other functionals."], "adsorption_energy_eV": {"r²SCAN+rVV10": -1.49, "rev-vdW-DF2": -1.13, "vdW-DF2": -0.31}, "agreement": "The 3 functionals agree on the sign. They span 1.18 eV, or 79% of r²SCAN+rVV10's value.", "in_r²SCAN+rVV10": {"geometry": {"about": "A bond here is a distance within 0.4 Å of the sum of two covalent radii, or 0.3 Å with H.", "binding": "2 of its C are each bonded to 1 Ru of the surface; 1 of its O is bonded to 2 Ru of the surface. Within the adsorbate 1 O–H bond opened and 1 O–H bond formed.", "bonds_to_the_surface": {"adsorbate C (which had bonds to 2 C and 1 O) to surface Ru (which had 1 O among its neighbours)": {"ang": [2.11], "bond_index_ICOBI": [0.57]}, "adsorbate O (which had bonds to 1 C and 1 H) to surface Ru (which had 1 O among its neighbours)": {"ang": [2.12, 2.34], "bond_index_ICOBI": [0.32, 0.21]}, "adsorbate C (which had bonds to 2 C and 1 H) to surface Ru": {"ang": [2.47], "bond_index_ICOBI": [0.26]}}, "height_of_its_lowest_O_over_the_outermost_O_ang": 0.69, "largest_move_in_the_slab_but_for_H_ang": {"O": 0.16}, "shortest_distance_to_its_periodic_images_ang": 4.15}, "parts_of_the_energy_eV": {"straining_the_slab": 0.26, "straining_the_adsorbate": 2.38, "between_its_periodic_images_without_the_slab": -0.03, "joining_the_two_in_those_shapes": -4.1}, "rVV10's_term_within_the_whole_eV": -0.83, "bader_charges_e": {"net_on_the_adsorbate's_atoms": -0.53, "at_its_closest_bonds_before_and_after": {"adsorbate C (which had bonds to 2 C and 1 O)": [0.95, 0.45], "adsorbate O (which had bonds to 1 C and 1 H)": [-1.16, -1.05], "surface Ru (which had 1 O among its neighbours)": [0.24, 0.34], "adsorbate C (which had bonds to 2 C and 1 H)": [-0.03, -0.14]}}, "dipole_of_the_free_adsorbate_debye": 4.21, "work_function_clean_and_covered_eV": [5.29, 4.85], "d_band_centre_of_the_clean_site_from_the_fermi_level_eV": {"Ru": -1.81}, "other_relaxed_structures": [{"binding": "1 of its O is bonded to 1 Ru of the surface. It donates 1 hydrogen bond.", "closest_bonds": ["adsorbate O (which had bonds to 1 C) to surface Ru, 2.15 Å"], "energy_from_the_same_zero_eV": -1.21}], "structure": {"about": "In Å, from the slab's nearest atom, with z along the outward normal.", "cell_ang": [[10.788, 0.0, 0.0], [-5.394, 9.343, 0.0], [0.0, 0.0, 28.0]], "adsorbate": ["C -3.88 0.26 3.53", "C -2.62 0.86 3.03", "O -2.42 2.09 3.45", "C -1.70 0.17 2.24", "C -0.32 0.70 1.96", "O -0.25 2.09 1.78", "C 0.73 0.32 3.01", "F 0.68 1.18 4.05", "F 0.56 -0.91 3.51", "F 2.01 0.38 2.53", "H -4.73 0.89 3.24", "H -4.03 -0.74 3.13", "H -3.85 0.23 4.62", "H -1.78 -0.91 2.32", "H -1.61 2.45 3.02"], "nearest_atoms_of_the_slab": ["Ru 0.00 0.00 0.00", "Ru -1.28 2.31 -0.05", "O 0.01 -1.75 1.08", "Ru 1.24 2.30 0.00", "O -2.77 3.15 1.07", "Ru -2.68 -0.01 -0.02", "O -5.40 -1.58 1.12", "Ru 2.69 -0.03 -0.10", "Ru -1.44 -2.44 -0.06", "O 2.73 3.10 1.11", "Ru -0.01 4.68 -0.13", "Ru -5.40 0.06 -0.02", "Ru -3.98 -2.40 -0.03", "Ru -4.15 2.27 -0.04", "Ru 4.12 2.26 -0.02", "Ru 1.44 -2.43 -0.05"]}}, "as_the_other_functionals_relaxed_it": {"rev-vdW-DF2": {"lattice_longer_by_percent": 0.5, "bond_from_its_C_to_Ru_ang": 2.12}, "vdW-DF2": {"lattice_longer_by_percent": 3.6, "binding": "1 of its O is bonded to 1 Ru of the surface; 2 of its C are each bonded to 1 Ru of the surface. Within the adsorbate 1 O–H bond opened and 1 O–H bond formed.", "bond_from_its_O_to_Ru_ang": 2.14}}, "orbital_levels_from_the_vacuum_eV": {"about": "An empty level within 1.2 eV of the vacuum is left out.", "r²SCAN+rVV10": {"free_adsorbate": {"highest_filled": -6.85, "lowest_empty": -3.05}}}, "runs_below": "They are those on the slab with its adsorbate, and any that ran out of memory. The references' had like inputs, and are left out with their warnings. The first steps were stopped after six on purpose, which the DFT code can call a failure.", "run_times": ["relaxations with a learned potential, and not DFT (83 atoms): 36 s on one shared H100.", "search for poses with the learned potential PET-MAD-S 1.6.0 and D3 (83 atoms): 996 s on 16 vCPUs (AMD EPYC).", "r²SCAN+rVV10 first steps from several poses in the DFT code, 3 runs (83 atoms): 459 to 914 s each on 8 vCPUs (AMD EPYC).", "r²SCAN+rVV10 relaxation, 3 runs (83 atoms): 238 to 565 s each on 8 vCPUs (AMD EPYC).", "r²SCAN+rVV10 single point, 2 runs (83 atoms): 352 to 2,378 s each on 8 vCPUs (AMD EPYC, Intel Xeon).", "rev-vdW-DF2 relaxation (83 atoms): 321 s on 8 vCPUs (Intel Xeon).", "rev-vdW-DF2 single point (83 atoms): 126 s on 8 vCPUs (AMD EPYC).", "vdW-DF2 relaxation (83 atoms): 1,739 s on 8 vCPUs (Intel Xeon).", "vdW-DF2 single point (83 atoms): 202 s on 8 vCPUs (AMD EPYC)."]}